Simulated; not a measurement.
{"formula": "HfZn2", "space_group": "Fd-3m", "property": "relaxed structure and ground state", "method": {"name": "r²SCAN", "program": "VASP 6.6.1", "in_general": "The crystal is relaxed with density functional theory in VASP, a plane-wave PAW code, using r²SCAN, a meta-GGA functional, with spin. DFT starts from a learned potential's guess (PET-MAD or PET-OMat) where that lies near the starting structure, and from the starting structure too where the guess goes far. A few collinear magnetic orders are tried wherever a moment survives, and the relaxation keeps the starting symmetry unless such an order lowers it. All this is at 0 K, for perfectly ordered crystals, without zero-point energy, spin–orbit coupling, a Hubbard U or long-range dispersion forces. VASP gives the energies, forces and stresses, and our own optimiser moves the atoms and the cell, with the stress corrected for the finite cutoff.", "caveats": ["In tests, the formation energies of hafnium's oxides and nitrides differed by up to 0.07 eV per atom between programs that used the same functional."]}, "structure": {"origin_choice": 2, "cell": {"a": 7.282}, "sites": [["Hf", "8a", 0.125, 0.125, 0.125], ["Zn", "16d", 0.5, 0.5, 0.5]], "relaxed_in": "r²SCAN", "starting_structure": "a measured one from the Crystallography Open Database", "before_relaxation": {"space_group": "Fd-3m", "origin_choice": 2, "cell": {"a": 7.32}, "sites": [["Hf", "8a", 0.125, 0.125, 0.125], ["Zn", "16d", 0.5, 0.5, 0.5]]}}, "values": {"volume_Å3_per_atom": 16.09, "density_g_per_cm3": 10.64, "formation_energy_eV_per_atom": -0.291, "cohesive_energy_eV_per_atom": 3.41, "band_gap_eV": 0.0, "magnetic_order": "ferromagnetic", "net_spin_moment_μB_per_formula_unit": 1.07, "largest_atomic_spin_moment_μB": 0.62}, "measured": ["Measured at an unlisted temperature: a = 7.320 Å (Zeitschrift für Naturforschung B 36, 1547, 1981; COD 7221109). The relaxed volume is 1.6% smaller."], "notes_on_the_results": {"notes": ["Relaxed HfZn₂: space group Fd-3m, 6 atoms in the primitive cell, 16.09 Å³ per atom, 10.64 g/cm³", "Neighbours: Hf has 12 Zn at 3.02 Å and 4 Hf at 3.15 Å. Zn has 6 Zn at 2.57 Å and 6 Hf at 3.02 Å [icosahedron].", "Formation energy: −0.291 eV per atom, from hcp Hf (space group P6_3/mmc) and hcp Zn (space group P6_3/mmc).", "Magnetism: ferromagnetic, with a net moment of 1.07 μB per formula unit (μ₀M = 0.257 T). The moments within atomic spheres, whose radii are about 0.4 of each atom's shortest bond and so grow with it, are Hf 0.62 μB.", "This is the lowest state found from seven collinear starts. On the structure relaxed from parallel spins, rougher runs with fewer k-points give the states these energies in meV per Hf, by the share of Hf–Hf pairs that are opposed: parallel, 0; 1/4 at 3.15 Å and 7/12 at 6.04 Å (0.4 μB on Hf), +37; 1/4 at 3.15 Å and 3/4 at 6.04 Å (0.4 μB on Hf), +41; half at 3.15 Å and half at 6.04 Å (0.3 μB on Hf), +60. With each relaxed and with the full k-points, the best other state of short period lies 37 meV per Hf higher. An order that turns over less often, as with two layers up and two down, or unevenly, as with one spin in four, lies closer to parallel spins, at +30 meV per Hf with the full k-points, but isn't counted as the best other state. The list leaves out further states, from +69 up.", "Band gap (r²SCAN): none, so it is a metal. The density of states at the Fermi level, averaged over about 0.1 eV, is 0.43 per eV per atom. Its spin polarisation is 4%, in favour of the minority spin."]}, "run_times": {"this_calculation": ["VASP, r²SCAN single point, 9 runs: from 58 s (6 atoms, 4×4×4 k-mesh, spin-polarised, light settings) to 13 min (12 atoms, 108 k-points, spin-polarised, light settings) on 4 vCPUs, summing to 39 min.", "VASP, r²SCAN single point, 3 runs (spin-polarised): from 4.4 min (12 atoms, 256 k-points) to 29 min (24 atoms, 120 k-points) on 16 vCPUs, summing to 46 min.", "The learned potential PET-OMat, finite-difference Hessian to precondition DFT's relaxation, 4 runs: from 11 s (6 atoms) to 13 s (24 atoms) on 4 vCPUs (AMD EPYC), summing to 47 s.", "VASP, r²SCAN relaxation, 3 runs (spin-polarised): from 1.9 min (6 atoms, 6×6×6 k-mesh, 2 steps) to 23 min (24 atoms, 48 k-points, 3 steps) on 16 vCPUs, summing to 31 min.", "VASP, r²SCAN relaxation (24 atoms, 120 k-points, spin-polarised, 2 steps): 24 min on 32 vCPUs (Intel Xeon).", "VASP, r²SCAN single point with band energies (6 atoms, 8×8×8 k-mesh, bands at 51 k-points, spin-polarised): 2.5 min on 16 vCPUs (Intel Xeon).", "Together these used 37 vCPU-hours."]}}